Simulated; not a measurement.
{"material": "amorphous La₀.₆Hf₀.₄O₁.₇ on GaN", "family": "amorphous insulators on GaN and silicon carbide", "design": {"channel": "GaN", "host": "La", "guest": "Hf", "share": 0.4, "nitrogen": 0}, "what": "one cell of amorphous La₀.₆Hf₀.₄O₁.₇", "formula": "Hf15La22O63", "method": "Quenched from the melt with the learned potential PET-MAD, which also gave the vibrations, and relaxed with its cell in r²SCAN (our DFT code). The gap with vibrations is from one snapshot, so its difference from the gap at rest is noisy. A gap is at Γ. It passes over one filled level for every 20 anions, and up to as many empty ones that are spread over fewer than ten atoms. The optical permittivity is from r²SCAN in VASP.", "check_against_measurements": {"summary": "Barriers for holes were compared with 18 photoemission values from three groups, mostly of simple oxides on GaN. A change of insulator within one group's values was 0.63 eV off, against 1.03 eV for predicting no change, but among the metal oxides alone it was hardly better than predicting no change. Barriers for electrons failed the same check (1.6 eV off, no better than no change), and oxynitrides, the interface's own dipole and the other properties are unchecked.", "properties": {"barrier for holes": {"bar": "missed, with an error in a change of 0.63 eV, where 0.5 was allowed and predicting no change gives 1.03", "least_change_taken_as_resolved": "0.65 eV"}}, "failed": {"barrier for electrons": "an error in a change of 1.63 eV, against a bar of 0.50 and 1.60 for predicting no change"}}, "known_limit": "Against 12 measured cases on GaN and SiC, ten of this method's conduction edges were within about 0.8 eV, as often high as low. MgO's was about 3 eV too low, and that of an oxide of Al and Ti 1.5 eV too high. So a change in the barrier for electrons between insulators was no better than predicting none.", "caveats": ["By our own rule, a cell is partly crystallised if its cations' strongest Bragg peak is over half a perfect crystal's. Glassy ones have 0.15 to 0.4 of it, and some lie between.", "The hybrid's gaps of these glasses can miss those of real films by about 2 eV either way. Silica's is 9.9 eV against a measured 8.9 (Afanas'ev and Stesmans, 2000), and MgO's barriers on GaN are 2.3 eV for holes and 0.1 for electrons, against a measured 1.2 and 2.8 (Supardan and colleagues, 2019)."], "quench_ps": 13.8, "partly_crystallised": false, "density_g_cm3": 7.128, "optical_permittivity_zz": 4.111, "gap_ev": {"r2scan": 4.181, "hse06": 5.22, "dielectric_dependent_pbe0": 5.903, "dielectric_dependent_pbe0_with_vibrations": 5.703}, "cations": {"Hf": {"anions_around": 5.8, "median_bond_angstrom": 2.08}, "La": {"anions_around": 6.727, "median_bond_angstrom": 2.473}}, "largest_force_left_ev_angstrom": 0.056, "structure_from_learned_potential": {"lattice_angstrom": [[11.638, 0.0, 0.0], [0.0, 11.638, 0.0], [0.0, 0.0, 11.638]], "sites_fractional": [["Hf", 0.1787, 0.7158, 0.5281], ["O", 0.658, 0.6043, 0.9369], ["O", 0.0816, 0.817, 0.0416], ["La", 0.8328, 0.1085, 0.5384], ["Hf", 0.7354, 0.4424, 0.4107], ["La", 0.6243, 0.2864, 0.6911], ["La", 0.1969, 0.7982, 0.2482], ["La", 0.2394, 0.4136, 0.7169], ["O", 0.6718, 0.2982, 0.4887], ["O", 0.285, 0.6601, 0.3902], ["O", 0.325, 0.7852, 0.0905], ["La", 0.5905, 0.6221, 0.7435], ["O", 0.5694, 0.4885, 0.3495], ["O", 0.6642, 0.8444, 0.7814], ["O", 0.1533, 0.0284, 0.9017], ["La", 0.8017, 0.2021, 0.2105], ["La", 0.8998, 0.8139, 0.4318], ["O", 0.4483, 0.7468, 0.8576], ["Hf", 0.6301, 0.8978, 0.6156], ["La", 0.0898, 0.6198, 0.9773], ["O", 0.3655, 0.2712, 0.1203], ["O", 0.9881, 0.4286, 0.7634], ["O", 0.8051, 0.2337, 0.7108], ["O", 0.1759, 0.4232, 0.4925], ["La", 0.7981, 0.4359, 0.9058], ["Hf", 0.3181, 0.4058, 0.0066], ["O", 0.3732, 0.3064, 0.8804], ["O", 0.0611, 0.6364, 0.4205], ["La", 0.7904, 0.0903, 0.8817], ["Hf", 0.3584, 0.9239, 0.554], ["Hf", 0.9601, 0.9225, 0.1131], ["O", 0.6005, 0.8642, 0.0102], ["La", 0.5591, 0.1049, 0.4086], ["O", 0.0457, 0.4273, 0.2895], ["Hf", 0.1847, 0.5273, 0.3312], ["Hf", 0.2995, 0.3004, 0.4484], ["O", 0.8027, 0.4114, 0.2628], ["Hf", 0.0119, 0.3366, 0.4322], ["O", 0.9582, 0.0935, 0.1255], ["O", 0.7152, 0.4699, 0.7245], ["Hf", 0.6477, 0.9389, 0.171], ["O", 0.1537, 0.3871, 0.0286], ["O", 0.0009, 0.8292, 0.2571], ["O", 0.7182, 0.0337, 0.3071], ["O", 0.902, 0.9289, 0.9377], ["La", 0.5541, 0.6907, 0.398], ["La", 0.0354, 0.8933, 0.7776], ["O", 0.5877, 0.0788, 0.8479], ["O", 0.3817, 0.9957, 0.9406], ["O", 0.9007, 0.5835, 0.0432], ["O", 0.7033, 0.0789, 0.0703], ["O", 0.1669, 0.6073, 0.6743], ["La", 0.5365, 0.1902, 0.0166], ["O", 0.1466, 0.2438, 0.8047], ["O", 0.7643, 0.6214, 0.3913], ["La", 0.9512, 0.5833, 0.6529], ["Hf", 0.2388, 0.9017, 0.9907], ["O", 0.4374, 0.4927, 0.1067], ["O", 0.2025, 0.7859, 0.857], ["O", 0.345, 0.0678, 0.4494], ["O", 0.6351, 0.0785, 0.5914], ["O", 0.9044, 0.2193, 0.3788], ["O", 0.8934, 0.4425, 0.4988], ["O", 0.1388, 0.6125, 0.1851], ["O", 0.4088, 0.542, 0.7099], ["O", 0.1949, 0.9913, 0.1401], ["La", 0.9179, 0.578, 0.2397], ["O", 0.1726, 0.2173, 0.3733], ["Hf", 0.9822, 0.2512, 0.744], ["Hf", 0.5227, 0.9189, 0.8635], ["O", 0.0299, 0.7849, 0.5943], ["Hf", 0.4815, 0.3852, 0.2414], ["O", 0.9641, 0.9915, 0.4397], ["La", 0.0914, 0.196, 0.0113], ["O", 0.2147, 0.8717, 0.4506], ["O", 0.579, 0.7819, 0.2279], ["O", 0.5147, 0.8973, 0.4735], ["La", 0.3052, 0.1188, 0.7849], ["O", 0.9406, 0.6933, 0.8212], ["O", 0.2737, 0.5481, 0.8997], ["La", 0.7903, 0.7541, 0.9507], ["O", 0.6065, 0.2849, 0.1822], ["O", 0.6687, 0.2946, 0.9073], ["O", 0.3223, 0.4269, 0.3198], ["O", 0.2271, 0.9918, 0.6577], ["O", 0.4378, 0.2533, 0.3535], ["O", 0.79, 0.9085, 0.5661], ["O", 0.0341, 0.239, 0.5781], ["Hf", 0.3121, 0.6766, 0.7733], ["O", 0.9566, 0.0694, 0.7225], ["O", 0.4979, 0.0342, 0.2047], ["La", 0.3198, 0.1084, 0.2364], ["O", 0.8046, 0.8522, 0.1376], ["O", 0.339, 0.2722, 0.6134], ["O", 0.6224, 0.724, 0.5773], ["La", 0.4952, 0.6875, 0.0604], ["O", 0.3284, 0.7602, 0.6174], ["O", 0.4607, 0.9459, 0.6965], ["La", 0.1236, 0.062, 0.5011], ["O", 0.9248, 0.2447, 0.9184]]}, "structure_after_r2scan": {"lattice_angstrom": [[11.632, -0.011, -0.503], [-0.011, 11.63, -0.126], [-0.503, -0.126, 11.633]], "sites_fractional": [["Hf", 0.1563, 0.6954, 0.5249], ["O", 0.6429, 0.6134, 0.9468], ["O", 0.0848, 0.8179, 0.0648], ["La", 0.8364, 0.1278, 0.5653], ["Hf", 0.7392, 0.4279, 0.4031], ["La", 0.591, 0.2476, 0.7181], ["La", 0.1998, 0.7992, 0.2588], ["La", 0.2544, 0.4067, 0.7001], ["O", 0.708, 0.2582, 0.4316], ["O", 0.2836, 0.6566, 0.3984], ["O", 0.3299, 0.8414, 0.1113], ["La", 0.5792, 0.6304, 0.744], ["O", 0.5682, 0.4692, 0.3578], ["O", 0.653, 0.8388, 0.7872], ["O", 0.1569, 0.9715, 0.8297], ["La", 0.8005, 0.1931, 0.2401], ["La", 0.8876, 0.8432, 0.4264], ["O", 0.4342, 0.7527, 0.8623], ["Hf", 0.6242, 0.898, 0.6221], ["La", 0.0863, 0.5967, 0.9711], ["O", 0.3656, 0.2614, 0.108], ["O", 0.9778, 0.4528, 0.8121], ["O", 0.7961, 0.2657, 0.7204], ["O", 0.1984, 0.4356, 0.4869], ["La", 0.7884, 0.4423, 0.9113], ["Hf", 0.3262, 0.3974, 0.9923], ["O", 0.3849, 0.2944, 0.8655], ["O", 0.0598, 0.6485, 0.3723], ["La", 0.8034, 0.1087, 0.908], ["Hf", 0.3432, 0.9117, 0.538], ["Hf", 0.9763, 0.9456, 0.1127], ["O", 0.6021, 0.8624, 0.0114], ["La", 0.5683, 0.0882, 0.4002], ["O", 0.0464, 0.4236, 0.2915], ["Hf", 0.1919, 0.5261, 0.3113], ["Hf", 0.3209, 0.3116, 0.4383], ["O", 0.8018, 0.4032, 0.2579], ["Hf", 0.0369, 0.3419, 0.4488], ["O", 0.9446, 0.1161, 0.127], ["O", 0.7326, 0.5128, 0.7292], ["Hf", 0.6681, 0.9259, 0.1717], ["O", 0.1708, 0.41, 0.0467], ["O", 0.0265, 0.9177, 0.2829], ["O", 0.7409, 0.0037, 0.3292], ["O", 0.9018, 0.9374, 0.9408], ["La", 0.564, 0.678, 0.3919], ["La", 0.9858, 0.8964, 0.7378], ["O", 0.5893, 0.0764, 0.8453], ["O", 0.3769, 0.0021, 0.938], ["O", 0.8972, 0.5834, 0.0436], ["O", 0.7113, 0.073, 0.0835], ["O", 0.1561, 0.5927, 0.6711], ["La", 0.537, 0.1786, 0.0157], ["O", 0.1425, 0.2441, 0.8563], ["O", 0.7614, 0.6123, 0.3882], ["La", 0.9144, 0.5768, 0.6642], ["Hf", 0.2172, 0.8922, 0.9785], ["O", 0.4459, 0.482, 0.0999], ["O", 0.1893, 0.7466, 0.882], ["O", 0.313, 0.9806, 0.3617], ["O", 0.6331, 0.0837, 0.6002], ["O", 0.9492, 0.198, 0.4047], ["O", 0.9009, 0.4382, 0.4921], ["O", 0.1674, 0.614, 0.1701], ["O", 0.3992, 0.549, 0.7063], ["O", 0.1574, 0.0302, 0.0813], ["La", 0.9066, 0.5725, 0.2434], ["O", 0.1804, 0.232, 0.3834], ["Hf", 0.9847, 0.2771, 0.776], ["Hf", 0.5123, 0.9183, 0.8615], ["O", 0.9973, 0.7452, 0.5765], ["Hf", 0.4787, 0.367, 0.2332], ["O", 0.9804, 0.9855, 0.5377], ["La", 0.0898, 0.2334, 0.058], ["O", 0.179, 0.8538, 0.4669], ["O", 0.5979, 0.771, 0.2251], ["O", 0.5081, 0.8997, 0.4748], ["La", 0.276, 0.1096, 0.7809], ["O", 0.9221, 0.7117, 0.8159], ["O", 0.2764, 0.5293, 0.8871], ["La", 0.7948, 0.7582, 0.9533], ["O", 0.6072, 0.2739, 0.1855], ["O", 0.6565, 0.2927, 0.9108], ["O", 0.3315, 0.4263, 0.3087], ["O", 0.266, 0.052, 0.5872], ["O", 0.4328, 0.2286, 0.3413], ["O", 0.7864, 0.909, 0.5844], ["O", 0.0614, 0.2958, 0.6226], ["Hf", 0.2946, 0.6713, 0.7737], ["O", 0.9404, 0.1008, 0.7549], ["O", 0.527, 0.0253, 0.2005], ["La", 0.3389, 0.0637, 0.1928], ["O", 0.8308, 0.8505, 0.1474], ["O", 0.3917, 0.2948, 0.5991], ["O", 0.6182, 0.7249, 0.5763], ["La", 0.4946, 0.6892, 0.055], ["O", 0.297, 0.7689, 0.6318], ["O", 0.4548, 0.9353, 0.6914], ["La", 0.1142, 0.0511, 0.427], ["O", 0.9227, 0.2729, 0.9433]]}, "run_times": ["r²SCAN and HSE06 on the channel's crystal in our DFT code (4 atoms): 11 s on 16 vCPUs (Intel Xeon).", "melt, quench and vibrations of the glass with PET-MAD, 6 runs (100 atoms): 1,805 to 3,463 s each on 4 vCPUs (AMD EPYC).", "r²SCAN relaxation of the glass in our DFT code, 6 runs (100 atoms): 272 to 474 s each on 16 vCPUs (AMD EPYC, Intel Xeon).", "levels of the glass in our DFT code, once with HSE06 and twice with dielectric-dependent PBE0, 6 runs (100 atoms): 453 to 999 s each on 16 vCPUs (AMD EPYC, Intel Xeon).", "melt and quench of the insulator on the channel with PET-MAD, 10 runs (277 atoms): 908 to 1,810 s each on 16 vCPUs (AMD EPYC, Intel Xeon).", "r²SCAN relaxation of the stack in our DFT code, 10 runs (367 atoms): 410 to 1,238 s each on 16 vCPUs (AMD EPYC, Intel Xeon)."]}